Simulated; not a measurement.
{"formula": "RbNpBr6", "space_group": "C2/m", "property": "refractive index and optical absorption", "method": {"name": "r²SCAN+rVV10 by independent particles, moved to HSE06's gap, without excitons, local fields, phonons or spin–orbit coupling", "program": "dft", "known_error": "We have no test on magnets, and in our tests on 54 other crystals with direct gaps over 1.2 eV, it missed the refractive index measured below the gap by 3% on average."}, "notes": ["Spin–orbit coupling, which is left out, splits a partly filled f shell, and may change the gap and this spectrum markedly.", "The onsets share the error of HSE06's gap. We have no test on such magnets, and in our tests on four magnetic dioxides of actinides HSE06 missed the measured gap by 0.3 eV on average.", "The remaining notes are on the crystal's structure and ground state.", "A partly filled 5f shell has several states in r²SCAN, and a calculation can end in one that is up to 0.1 eV per atom above the lowest, with another gap and another ranking of the magnetic orders.", "The ground state's moments on neptunium are the spins alone, without the orbital moments that spin–orbit coupling brings. The real moments on neptunium, and their order, may be quite different, or they may vanish.", "r²SCAN puts the filled 5f levels of neptunium too high and the empty ones too low, so the real gap may be much wider than r²SCAN's, as it was by 1.5 to 2 eV in our tests of three dioxides.", "r²SCAN+rVV10 can choose the wrong magnetic order, or give one to a crystal that really has none."], "caution": "Some of these results are doubtful; see the notes after them.", "values": {"refractive_index_at_long_wavelengths": 2.05, "electronic_permittivity": 4.2, "refractive_index_at_589_nm": 2.39, "refractive_index_at_589_nm_by_polarisation": {"nearly perpendicular to the ab plane": 2.32, "at 4° from a": 2.42, "along b": 2.43}, "birefringence_at_long_wavelengths": 0.024, "birefringence_at_589_nm": 0.111, "abbe_number": null, "onset_of_direct_absorption_at_1_per_μm_eV": 1.98, "onset_above_band_gap_eV": 0.54, "onset_of_direct_absorption_at_10_per_μm_eV": 2.43, "direct_absorption_at_589_nm_per_μm": 2.2, "efficiency_of_an_ideal_solar_cell_0.5_μm_thick_by_direct_absorption_percent": 18.3}, "structure": {"cell": {"a": 8.609, "b": 10.35, "c": 6.68, "beta": 105.29}, "sites": [["Rb", "2a", 0, 0, 0], ["Np", "2d", 0, 0.5, 0.5], ["Br", "4i", 0.2118, 0, 0.5814], ["Br", "8j", 0.1096, 0.3192, 0.7889]], "relaxed_in": "r²SCAN+rVV10", "starting_structure": "a calculated one from the Alexandria database"}, "ground_state": {"method": "r²SCAN+rVV10", "program": "dft", "energy_above_hull_meV_per_atom": 48, "magnetic_order": "antiferromagnetic"}, "notes_on_the_results": {"notes": ["Every transition is moved up by 0.92 eV, which makes the least direct gap 1.58 eV, as in HSE06. The band gap in HSE06 is 1.44 eV, and without phonons nothing is absorbed between the two.", "The transition across r²SCAN+rVV10's least direct gap is forbidden or nearly so: its Kane energy 2|p|²/m is under 0.01 eV. No transition at that point up to 3.0 eV higher has a mean Kane energy of 1 eV.", "Direct absorption that is under 1 per μm, but can still matter in a thick piece, begins at the least direct gap of 1.58 eV.", "Some polarisation reaches 1 per μm at 1.79 eV, and at 2.17 eV all of them do, a spread of 0.38 eV. The first polarisation lies at 26° from a and the last at 45° from c, 87° apart. In between, the strongest absorption falls back to 1.0 per μm, at 1.93 eV.", "Up to 9 eV, the mean ε₂, smoothed by 0.1 eV, has 6 peaks, of which the lowest in energy and the most prominent are 2.3 at 2.7 eV, 2.9 at 3.4 eV, 2.1 at 5.7 eV and 3.0 at 7.3 eV.", "Light of 589 nm lies above the direct gap, so the index there is the real part of a complex one, which we haven't tested and which can change fast with the wavelength. The mean index doesn't rise from 656 nm to 486, where it is 2.26 and 2.18, so it has no Abbe number.", "Sunlight (AM1.5G) offers 31.1 mA/cm² above the band gap of 1.44 eV, of which a film 500 nm thick on a mirror, with no reflection at its front, absorbs 17.6 by direct transitions. With only the radiative loss of a perfect absorber with that gap, a film's efficiency would be 18.3%. That is as uncertain as the absorption near the edge.", "The shift exceeds the gap that it corrects, so the strength of the absorption near the edge is uncertain. Where that absorption is strong, the index is uncertain too, even at long wavelengths. In a magnet one shift for all transitions is crude, and those within an ion's own shell, which colour many such crystals, are missing. With Np, spin–orbit coupling could lower the edge by anything from almost nothing to about 1.2 eV, and no value from this spectrum is corrected for that. If p, d or f levels of Np form a band edge, spin–orbit coupling mixes them, which can brighten a weak or forbidden transition, though not one that parity forbids, and can shrink the spread between polarisations. r²SCAN+rVV10 misplaces the f levels of Np, so the transitions from or to them are unreliable.", "The remaining notes are on the crystal's structure and ground state.", "The crystal's structure is within 0.1 Å of space group R-3m.", "The crystal's strongest bonds, judged by their lengths, formed layers before its relaxation, and now form a three-dimensional network."]}, "run_times": {"this_property": ["HSE06 single point with band energies, 2 runs (16 atoms, 12 k-points, bands at 6 k-points, spin-polarised): 7.1 to 21 min each on 16 vCPUs.", "PBEsol+U single point, 2 runs (16 atoms, 6 k-points, spin-polarised): 16 s each on 4 vCPUs (Intel Xeon).", "PBEsol+U search for the lowest filling of the orbitals (16 atoms, 6 k-points, spin-polarised, light settings): 15 min on 4 vCPUs (Intel Xeon).", "r²SCAN+rVV10 single point with independent-particle optics, 2 runs (16 atoms, 72 k-points, spin-polarised): 54 s (1 k-point for the optics, 52 empty bands) and 32 min (122 empty bands, k·p interpolation between the k-points) on 16 vCPUs.", "Together these used 17 vCPU-hours."]}}